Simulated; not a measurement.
{"formula": "Sb11S18", "space_group": "P1", "property": "Mössbauer parameters", "of": {"nucleus": "121Sb"}, "method": {"name": "r²SCAN+rVV10", "program": "dft", "known_error": "In our tests its isomer shifts missed 16 measured ones by 0.5 mm/s on average, and its quadrupole couplings missed 83 measured ones of various elements, three of them Sb's, by 10% in the median."}, "notes": ["The parameters are for atoms at rest. Velocities are for the γ ray of 37.13 keV. The coupling is eQVzz, for the ground level's tabulated quadrupole moment Q of −543 mb (Stone, IAEA, INDC(NDS)-0833, 2021). A site's number counts its element's sites in the structure's order.", "The isomer shift is against InSb, from the density at the nucleus by a straight line that is fitted to the measured shifts of 16 sites. In our tests that line put InSb itself at +0.47 mm/s, and not at zero. How well it ranks similar crystals hasn't been tested.", "Spin–orbit coupling is left out, which can move the gradients at and beside Sb. In our tests it moved some heavy elements' by next to nothing, and Bi's in Bi₂Se₃ by over half."], "caution": "The crystal's structure or ground state is in some doubt; see the notes after the results.", "values": {"sites": {"Sb1": {"isomer_shift_mm_per_s": -5.62, "quadrupole_coupling_mm_per_s": 6.58, "Vzz_1e21_V_per_m2": -15.0, "asymmetry": 0.27, "Vzz_axis": "at 15° to its shortest bond (to S)"}, "Sb2": {"isomer_shift_mm_per_s": -5.07, "quadrupole_coupling_mm_per_s": 7.24, "Vzz_1e21_V_per_m2": -16.5, "asymmetry": 0.28, "Vzz_axis": "at 47° to its shortest bond (to S)"}, "Sb3": {"isomer_shift_mm_per_s": -6.11, "quadrupole_coupling_mm_per_s": 8.16, "Vzz_1e21_V_per_m2": -18.6, "asymmetry": 0.32, "Vzz_axis": "at 42° to its shortest bond (to S)"}, "Sb4": {"isomer_shift_mm_per_s": -6.11, "quadrupole_coupling_mm_per_s": 7.85, "Vzz_1e21_V_per_m2": -17.9, "asymmetry": 0.09, "Vzz_axis": "at 30° to its shortest bond (to S)"}, "Sb5": {"isomer_shift_mm_per_s": 1.8, "quadrupole_coupling_mm_per_s": -4.71, "Vzz_1e21_V_per_m2": 10.8, "asymmetry": 0.6, "Vzz_axis": "at 81° to its shortest bond (to S)"}, "Sb6": {"isomer_shift_mm_per_s": -5.53, "quadrupole_coupling_mm_per_s": 10.67, "Vzz_1e21_V_per_m2": -24.3, "asymmetry": 0.23, "Vzz_axis": "at 36° to its shortest bond (to S)"}, "Sb7": {"isomer_shift_mm_per_s": -6.03, "quadrupole_coupling_mm_per_s": 4.64, "Vzz_1e21_V_per_m2": -10.6, "asymmetry": 0.0, "Vzz_axis": "at 28° to its shortest bond (to S)"}, "Sb8": {"isomer_shift_mm_per_s": -6.22, "quadrupole_coupling_mm_per_s": 3.39, "Vzz_1e21_V_per_m2": -7.73, "asymmetry": 0.48, "Vzz_axis": "at 38° to its shortest bond (to S)"}, "Sb9": {"isomer_shift_mm_per_s": -4.98, "quadrupole_coupling_mm_per_s": 6.58, "Vzz_1e21_V_per_m2": -15.0, "asymmetry": 0.05, "Vzz_axis": "at 54° to its shortest bond (to S)"}, "Sb10": {"isomer_shift_mm_per_s": -5.6, "quadrupole_coupling_mm_per_s": 6.49, "Vzz_1e21_V_per_m2": -14.8, "asymmetry": 0.33, "Vzz_axis": "at 49° to its shortest bond (to S)"}, "Sb11": {"isomer_shift_mm_per_s": -6.46, "quadrupole_coupling_mm_per_s": 6.9, "Vzz_1e21_V_per_m2": -15.7, "asymmetry": 0.06, "Vzz_axis": "at 13° to its shortest bond (to S)"}}, "mean_isomer_shift_mm_per_s": -5.08}, "structure": {"cell": {"a": 6.642, "b": 7.938, "c": 15.175, "alpha": 75.82, "beta": 80.99, "gamma": 72.3}, "sites": [["Sb", "1a", 0, 0, 0], ["Sb", "1a", 0.0157, 0.518, -0.0094], ["Sb", "1a", 0.2583, 0.2146, 0.4575], ["Sb", "1a", 0.2157, 0.7349, 0.4502], ["Sb", "1a", 0.3163, 0.3892, 0.6568], ["Sb", "1a", 0.246, 0.9301, 0.688], ["Sb", "1a", 0.4369, 0.5812, 0.1463], ["Sb", "1a", 0.4436, 0.1043, 0.1249], ["Sb", "1a", 0.6301, 0.4163, 0.868], ["Sb", "1a", 0.8664, 0.1627, 0.2769], ["Sb", "1a", 0.8791, 0.6877, 0.2615], ["S", "1a", 0.04, 0.2455, 0.6084], ["S", "1a", 0.1744, 0.4006, 0.1947], ["S", "1a", 0.1759, 0.8568, 0.2107], ["S", "1a", 0.262, 0.717, 0.9505], ["S", "1a", 0.2864, 0.2264, 0.9646], ["S", "1a", 0.5019, 0.3851, 0.5109], ["S", "1a", 0.4652, 0.9093, 0.5419], ["S", "1a", 0.4452, 0.0974, 0.752], ["S", "1a", 0.556, 0.5318, 0.7053], ["S", "1a", 0.5953, 0.4648, 0.3002], ["S", "1a", 0.6, 0.9885, 0.3005], ["S", "1a", 0.7037, 0.8337, 0.0649], ["S", "1a", 0.7087, 0.2893, 0.0777], ["S", "1a", 0.8984, 0.5922, 0.8351], ["S", "1a", 0.8748, 0.1189, 0.848], ["S", "1a", 0.9403, 0.0603, 0.4413], ["S", "1a", 0.9467, 0.5847, 0.424], ["S", "1a", 1.0464, 0.6809, 0.6116]], "relaxed_in": "r²SCAN+rVV10", "starting_structure": "a calculated one from the Materials Project"}, "ground_state": {"method": "r²SCAN+rVV10", "program": "dft", "energy_above_hull_meV_per_atom": 84, "magnetic_order": "none"}, "notes_on_the_results": {"notes": ["By Löwdin's projections, Sb3's valence shell holds 1.87 s and 2.37 p electrons, of which the p orbital along the axis of Vzz holds 0.89 electrons, and the two across it 0.74 each on average; Sb4's valence shell holds 1.88 s and 2.36 p electrons, of which the p orbital along the axis of Vzz holds 0.87 electrons, and the two across it 0.74 each on average; Sb6's valence shell holds 1.85 s and 2.38 p electrons, of which the p orbital along the axis of Vzz holds 0.94 electrons, and the two across it 0.72 each on average. These counts move charge from anions to cations, so they compare only between sites with like neighbours, and to about 0.03 electron. In our tests such counts followed large changes of a gradient, but not always those of about 10%. In a few test crystals an s electron was worth about −19 mm/s of shift, and a p electron +1.", "The remaining notes are on the crystal's structure and ground state.", "The crystal's relaxation moved far from the starting structure.", "The ground state's Fermi level lies about 0.8 eV below a gap of about 0.5 eV, with 3 holes between them for every 29 atoms."]}, "run_times": {"this_property": ["r²SCAN+rVV10 single point with electric field gradients, 2 runs (29 atoms): 63 s (80 k-points) and 99 s (144 k-points) on 16 vCPUs (AMD EPYC).", "r²SCAN+rVV10 single point (29 atoms, 144 k-points): 2.9 min on 16 vCPUs (AMD EPYC).", "Together these used 89 vCPU-minutes."]}}